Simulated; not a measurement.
{"formula": "AlV4S8", "space_group": "F-43m", "property": "shifts of the vibrations at Γ with pressure", "method": {"name": "harmonic modes at Γ, from force constants by displacements in r²SCAN, in cells with 2% less and more volume, with the shape and atoms relaxed, in the same magnetic order", "program": "The DFT code, with our own scripts for the modes and their slopes", "known_error": "In our only test on a metal, Sb, the slope was nearly twice the measured one, while in 14 insulators without moments, half of 62 measured slopes, all under 10 cm⁻¹ per GPa, were met within 0.4."}, "notes": ["A Grüneisen parameter is −d ln ν/d ln V, and a slope is that times the frequency over the bulk modulus, both at zero pressure and 0 K.", "In our tests, two codes' Grüneisen parameters differed by up to 0.15 for lines above 170 cm⁻¹, and mostly by up to 0.4 for those from 90 to 150, and none under 90 was compared. For a line near 90 cm⁻¹ that pressure softens fast, they were −5.9 and −4.4.", "In our tests on 20 non-magnetic metals in r²SCAN, 1.5 times the k-points along each axis changed the highest line's Grüneisen parameter by 3% or less in 18, and by 10 and 14% in the other two.", "The k-points can move a metal's low modes far: in our tests a denser mesh raised one by half in one metal, and made a large imaginary one real in another.", "The remaining notes are on the crystal's structure and ground state.", "Without a U, r²SCAN can turn an insulating sulfide or selenide with moments into a metal, as r²SCAN did GaV₄S₈ in our tests, though most such metals had no gap in HSE06 either.", "r²SCAN can give a metal moments that are too large, or that the real one lacks, and can choose the wrong order."], "caution": "Some of these results are doubtful; see the notes after them.", "structure": {"cell": {"a": 9.701}, "sites": [["Al", "4a", 0, 0, 0], ["V", "16e", 0.3939, 0.3939, 0.3939], ["S", "16e", 0.1346, 0.1346, 0.1346], ["S", "16e", 0.6284, 0.6284, 0.6284]], "relaxed_in": "r²SCAN", "starting_structure": "a calculated one from the Materials Project"}, "values": {"highest_mode_slope_cm-1_per_GPa": 3.9, "highest_mode_gruneisen_parameter": 0.7, "least_gruneisen_parameter_of_modes_from_50_cm-1": 0.7, "modes": [{"frequency_cm-1": 135, "symmetry": "T1", "allowed_in": "neither Raman nor infrared", "gruneisen_parameter": 0.7, "slope_cm-1_per_GPa": 1.1, "kinetic_energy_and_motion": "S 50%, V 50%"}, {"frequency_cm-1": 178, "symmetry": "T2", "allowed_in": "Raman and infrared", "gruneisen_parameter": 1.68, "slope_cm-1_per_GPa": 3.6, "kinetic_energy_and_motion": "V 51%, S 27%, Al 21%"}, {"frequency_cm-1": 196, "symmetry": "E", "allowed_in": "Raman", "gruneisen_parameter": 1.43, "slope_cm-1_per_GPa": 3.4, "kinetic_energy_and_motion": "S 57%, V 43%"}, {"frequency_cm-1": 204, "symmetry": "T2", "allowed_in": "Raman and infrared", "gruneisen_parameter": 1.7, "slope_cm-1_per_GPa": 4.2, "kinetic_energy_and_motion": "S 67%, V 20%"}, {"frequency_cm-1": 222, "symmetry": "T1", "allowed_in": "neither Raman nor infrared", "gruneisen_parameter": 1.45, "slope_cm-1_per_GPa": 3.9, "kinetic_energy_and_motion": "S 100%"}, {"frequency_cm-1": 232, "symmetry": "A1", "allowed_in": "Raman", "gruneisen_parameter": 6.87, "slope_cm-1_per_GPa": 19.5, "kinetic_energy_and_motion": "V 73%, S 27%"}, {"frequency_cm-1": 247, "symmetry": "T2", "allowed_in": "Raman and infrared", "gruneisen_parameter": 1.14, "slope_cm-1_per_GPa": 3.4, "kinetic_energy_and_motion": "S 74%, V 26%; stretches V–S"}, {"frequency_cm-1": 255, "symmetry": "E", "allowed_in": "Raman", "gruneisen_parameter": 0.93, "slope_cm-1_per_GPa": 2.9, "kinetic_energy_and_motion": "S 88%"}, {"frequency_cm-1": 312, "symmetry": "T2", "allowed_in": "Raman and infrared", "gruneisen_parameter": 1.19, "slope_cm-1_per_GPa": 4.5, "kinetic_energy_and_motion": "S 78%, V 18%; stretches V–S"}, {"frequency_cm-1": 312, "symmetry": "T1", "allowed_in": "neither Raman nor infrared", "gruneisen_parameter": 0.93, "slope_cm-1_per_GPa": 3.6, "kinetic_energy_and_motion": "V 50%, S 50%; stretches V–S"}, {"frequency_cm-1": 320, "symmetry": "E", "allowed_in": "Raman", "gruneisen_parameter": 1.74, "slope_cm-1_per_GPa": 6.8, "kinetic_energy_and_motion": "S 56%, V 44%; stretches V–S"}, {"frequency_cm-1": 397, "symmetry": "A1", "allowed_in": "Raman", "gruneisen_parameter": 1.35, "slope_cm-1_per_GPa": 6.5, "kinetic_energy_and_motion": "S 92%"}, {"frequency_cm-1": 416, "symmetry": "A1", "allowed_in": "Raman", "gruneisen_parameter": 0.88, "slope_cm-1_per_GPa": 4.5, "kinetic_energy_and_motion": "S 81%, V 19%; stretches V–S"}, {"frequency_cm-1": 441, "symmetry": "T2", "allowed_in": "Raman and infrared", "gruneisen_parameter": 1.52, "slope_cm-1_per_GPa": 8.2, "kinetic_energy_and_motion": "Al 55%, S 45%; stretches Al–S"}, {"frequency_cm-1": 458, "symmetry": "T2", "allowed_in": "Raman and infrared", "gruneisen_parameter": 0.7, "slope_cm-1_per_GPa": 3.9, "kinetic_energy_and_motion": "S 57%, V 42%; stretches V–S"}], "bulk_modulus_GPa": 82}, "ground_state": {"method": "r²SCAN", "program": "dft", "energy_above_hull_meV_per_atom": 0, "magnetic_order": "ferromagnetic"}, "notes_on_the_results": {"notes": ["If it's really a metal, free electrons largely hide the infrared lines.", "Its harmonic spectrum, by frozen waves, has a mode of 49i cm⁻¹ at W, so the crystal may distort at 0 K, and all of this is for the undistorted structure. r²SCAN can invent an imaginary mode in a magnetic metal: in our test it gave a stable ferromagnet (hcp Co) a large one, in two programs.", "The remaining notes are on the crystal's structure and ground state.", "The V ions lie on a symmetry axis and, by a rough count from the net moment, may have their d level partly filled, and no run started from a Jahn–Teller distortion that alternates from ion to ion. So r²SCAN could have missed a gap that needs such a distortion, or an order of the orbitals or charges."]}, "run_times": {"this_property": ["r²SCAN relaxation in a fixed cell, 3 runs (13 atoms, 7×7×7 k-mesh, spin-polarised): from 15 s (4 steps) to 20 s (5 steps) on 16 vCPUs (AMD EPYC), summing to 50 s.", "r²SCAN finite-difference Γ-point phonons with their ground state, 3 runs (13 atoms, 7×7×7 k-mesh, spin-polarised): 2.9 to 4.0 min each on 16 vCPUs (AMD EPYC), summing to 11 min.", "Together these used 3.0 vCPU-hours."]}}